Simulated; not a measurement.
{"formula": "BaAl(BO3)F2", "space_group": "P-62c", "property": "point defect", "of": {"defect": "Mg on Al's site"}, "method": {"name": "HSE06 supercell at one k-point, with the atoms held where r²SCAN left them after a search in PBEsol, and corrected for its size", "program": "VASP 6.6.1, with our DFT code for the band gap and the permittivities, and pydefect 0.10.1 for the correction", "known_error": "Only two deep acceptors' levels were checked, which were 0.06 and 0.13 eV deeper than measured; it binds localised holes less deeply than our study in r²SCAN, by up to 2 eV in the widest gaps."}, "notes": ["Charges from +1 to −1 were calculated, in a supercell of 64 atoms whose images lie 9.8 Å apart. There, at one mean-value k-point, away from Γ, VASP relaxed nine defect structures with PBEsol, and then, with r²SCAN, the best at each charge that the defect held. A relaxation stops, often at its first step in the second functional, once it is predicted to gain under 4 meV more in the first or 8 meV in the second, and that gain is counted. One that runs out of steps may have up to 50 meV left. The size correction (after Kumagai and Oba) uses a static permittivity of 8.7 to 9.3 by axis.", "Each charge's spin was chosen at a k-point that splits degenerate levels, and in PBEsol unless another came close there, so a higher one may be the true one. Only the nearest neighbours are listed, so longer bonds may be left out.", "The remaining notes are on the crystal's structure and ground state.", "The gap in r²SCAN is typically 20 to 30% too narrow, by our tests."], "caution": "Some of these results are doubtful; see the notes after them.", "structure": {"cell": {"a": 4.887, "c": 9.372}, "sites": [["Ba", "2a", 0, 0, 0], ["Al", "2c", "1/3", "2/3", 0.25], ["B", "2d", "2/3", "1/3", 0.25], ["O", "6h", 0.3829, 0.0555, 0.25], ["F", "4f", "1/3", "2/3", 0.0538]], "relaxed_in": "r²SCAN", "starting_structure": "a calculated one from the Materials Project"}, "values": {"host_band_gap_eV": 8.3, "stable_charges": null, "transition_levels": [{"charges": "+1/0", "above_valence_band_eV": null, "below_conduction_band_eV": null}, {"charges": "0/-1", "above_valence_band_eV": 1.21, "below_conduction_band_eV": 7.1}]}, "ground_state": {"method": "r²SCAN", "program": "our DFT code", "energy_above_hull_meV_per_atom": 0, "magnetic_order": "none"}, "notes_on_the_results": {"notes": ["VASP then ran HSE06 on three of the defect's structures and on the perfect cell, with the atoms held. Those are the states that were stable in r²SCAN or might become so, and the hybrid hasn't tested any other charge. The valence-band top is the perfect cell's highest level, moved by r²SCAN's step from its k-point to the true top, and the gap of 8.3 eV is HSE06's by our DFT code.", "The study in r²SCAN has these doubts. At a charge of +1 the second hole comes out 1.99 eV less deep than the first, but from plain r²SCAN, which tends to spread such carriers. So that charge may well lie lower, and its energy and levels aren't settled. By this method a hole also traps itself in the perfect crystal, by 1.19 eV, so no more than the rest of its depth binds it to the defect. The hybrid ran only on its structures, so a level beside a charge of +1 isn't settled here either.", "As the Fermi level rises through the gap, the defect's charge seems to go from +1 to 0, then −1. (+1/0) isn't settled, and came out 0.52 eV above the valence-band top and 7.79 eV below the conduction-band bottom. (0/−1) lies 1.21 eV above the valence-band top and 7.10 eV below the conduction-band bottom.", "Counting from the valence-band top, the study from r²SCAN's energies, in the same gap, has (+1/0) unsettled at 0.22 eV; (0/−1) at 2.21 eV. That study's energy at a charge of 0 isn't plain r²SCAN's, whose self-interaction tends to spread a carrier. The trapped hole's energy is taken from its orbital, as calculated in the same structure without that carrier. Not all of that study's levels are settled.", "At a charge of −1, it has 3 O at 1.94 Å and 2 F at 1.99 Å, where Al had 3 O at 1.79 Å and 2 F at 1.84 Å. At a charge of 0, with one unpaired electron and 86% of the atoms' spin on two O, it has 3 O at 1.93 to 2.09 Å and 2 F at 1.93 Å, where Al had 3 O at 1.79 Å and 2 F at 1.84 Å. At a charge of +1, with two unpaired electrons and 87% of the atoms' spin on six O, it has 2 F at 1.90 Å and 3 O at 2.00 Å, where Al had 3 O at 1.79 Å and 2 F at 1.84 Å.", "With self-interaction taken out, the study in r²SCAN traps a hole 2.21 eV from the valence-band top, at a charge of 0. Methods can differ by half an eV or more on such a carrier, even on one structure.", "HSE06 often makes so wide a gap too narrow, by a few tenths of an eV or, in the widest, by over 2 eV, so levels may lie further from one edge or both than is given, and one just inside the true gap may be missed."]}, "run_times": {"this_property": ["Our DFT code, r²SCAN single point (16 atoms, 75 k-points): 14 s on 4 vCPUs (Intel Xeon).", "Our DFT code, HSE06 single point with band energies (16 atoms, 32 k-points, bands at 2 k-points): 30 s on 16 vCPUs (Intel Xeon).", "Our DFT code, r²SCAN single point with band energies (16 atoms, 108 k-points, bands at 4 k-points): 19 s on 4 vCPUs (Intel Xeon).", "Our DFT code, r²SCAN DFPT Γ-point phonons, permittivity and Born charges with their ground state (16 atoms, 75 k-points, further k-points of its own for the field's response): 27 s on 16 vCPUs (AMD EPYC).", "pydefect, finite-size charge corrections, 16 runs: 1 to 3 s each on 4 vCPUs (AMD EPYC), summing to 33 s.", "Its runs, timed or not, include those on the perfect crystal, and the semilocal search for the defect's structures."]}}